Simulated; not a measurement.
{"formula": "Sc2Rh5Ir", "space_group": "Pbam", "property": "band gap", "method": {"name": "HSE06, without phonons or spin–orbit coupling", "program": "dft", "known_error": "In our tests HSE06 closed several narrow gaps, of up to 0.3 eV, and an optical one of 0.75 eV. A zero can also be false where the real crystal has a lower symmetry."}, "values": {"band_gap_eV": 0.0, "band_gap_with_spin_orbit_eV": null}, "structure": {"cell": {"a": 5.51, "b": 11.025, "c": 3.907}, "sites": [["Sc", "4g", 0.2431, 0.1277, 0], ["Rh", "2b", 0, 0, 0.5], ["Rh", "4g", 0.2447, 0.378, 0], ["Rh", "4h", 0.0041, 0.7479, 0.5], ["Ir", "2d", 0, 0.5, 0.5]], "relaxed_in": "r²SCAN", "starting_structure": "a calculated one from the Alexandria database"}, "ground_state": {"method": "r²SCAN", "program": "dft", "energy_above_hull_meV_per_atom": 0, "band_gap_eV": 0.0, "band_gap_with_spin_orbit_eV": 0.0, "magnetic_order": "none"}, "notes_on_the_results": {"notes": ["HSE06 with spin–orbit coupling wasn't run, since so plain a metal would have no gap with it either."]}, "run_times": {"this_property": ["HSE06 single point with band energies (16 atoms, 64 k-points, bands at 11 k-points): 61 s on 16 vCPUs (Intel Xeon)."]}}